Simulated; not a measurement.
{"formula": "MgPdPt2O6", "space_group": "Cmmm", "property": "band gap under pressure", "method": {"name": "r²SCAN, from cells of slightly less and more volume with the shape and atoms relaxed, at 0 K", "program": "dft", "known_error": "In our tests of r²SCAN on nine mostly stiff crystals without moments, the gap's dE/d ln V was on average 1.0 eV from the measured one and its dE/dP 7 meV per GPa, though a soft crystal's error per GPa can be many times that."}, "notes": ["The slopes leave out spin–orbit coupling, which can change them."], "caution": "The crystal's structure or ground state is in some doubt; see the notes after the results.", "values": {"gap_slope_with_pressure_meV_per_GPa": 16.3, "gap_slope_with_log_volume_eV": -3.39, "least_direct_gap_slope_with_log_volume_eV": -3.47, "hydrostatic_bulk_modulus_GPa": 207}, "structure": {"cell": {"a": 7.079, "b": 9.92, "c": 3.17}, "sites": [["Mg", "2a", 0, 0, 0], ["Pd", "2b", 0.5, 0, 0], ["Pt", "4f", 0.25, 0.25, 0.5], ["O", "4j", 0, 0.1482, 0.5], ["O", "8p", 0.2125, 0.3723, 0]], "relaxed_in": "r²SCAN", "starting_structure": "a calculated one from the Open Quantum Materials Database"}, "ground_state": {"method": "r²SCAN", "program": "dft", "energy_above_hull_meV_per_atom": 0, "band_gap_eV": 0.98, "band_gap_with_spin_orbit_eV": 0.99, "magnetic_order": "none"}, "notes_on_the_results": {"notes": ["With 2% less and more volume (steps of 0.02 in ln V), and the shape and atoms relaxed, the pressure changes by +4.34 and −3.96 GPa, which is a bulk modulus of 207 GPa. Each 1% of volume changes a by 0.36%, b by 0.31% and c by 0.33%.", "The r²SCAN gap changes by +68 meV when squeezed and by −67 meV when stretched, so dE/d ln V is −3.39 eV and dE/dP is 16.3 meV per GPa.", "The least direct gap changes by +70 meV when squeezed and by −69 meV when stretched, so its dE/d ln V is −3.47 eV and its dE/dP is 16.7 meV per GPa.", "The remaining notes are on the crystal's structure and ground state.", "In our tests on compounds of Rh, Ir, Pd, Pt or Au with oxygen or a halogen, so narrow a gap in r²SCAN was typically 45 to 65% narrower than HSE06's, which may itself be too wide."]}, "run_times": {"this_property": ["r²SCAN relaxation in a fixed cell, 6 runs (10 atoms, 360 k-points): from 7 s (2 steps) to 13 s (4 steps) on 16 vCPUs (AMD EPYC), summing to 60 s.", "r²SCAN single point with band energies, 3 runs (10 atoms): from 9 s (105 k-points, bands at 60 k-points) to 11 s (240 k-points, bands at 61 k-points) on 4 vCPUs (AMD EPYC), summing to 31 s.", "Together these used 18 vCPU-minutes."]}}